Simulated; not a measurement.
{"formula": "TiSnO3", "space_group": "R-3", "property": "one free layer's structure and bands, and the energy to peel it off the crystal", "method": {"name": "r²SCAN+rVV10, with HSE06 for the gap that is marked so", "program": "dft", "known_error": "In our tests its exfoliation energies lay within the wide scatter of measurements for three crystals and 35% under the one measurement for a fourth, the gaps of 11 monolayers were on average a fifth narrower than tunnelling spectra give on a substrate (which itself narrows them), and the ionisation energies of three dichalcogenides were within 0.15 eV of the usual values on a substrate, so that with the narrow gaps their affinities came out 0.4 to 0.6 eV too large, while wide-gap BN's ionisation energy was 1.5 eV too small. Those tests were all without HSE06."}, "notes": ["The layer's other figures leave out spin–orbit coupling.", "The layer was relaxed with about 14 Å of vacuum between its images, keeping its symmetry, and wasn't tested for distortions or unstable vibrations. Its cell is converged to about 0.3% by its stress, with any steps made between relaxations in fixed cells.", "The space group and the ground state are the bulk crystal's, as are the sizes of the errors in the later notes, though their warnings about the method hold for the layer too.", "The remaining notes are on the crystal's structure and ground state.", "The gap in r²SCAN+rVV10 is typically 20 to 30% too narrow, by our tests."], "caution": "Some of these results are doubtful; see the notes after them.", "values": {"exfoliation_energy_meV_per_Å2": 15.7, "exfoliation_energy_meV_per_atom": 35, "layer_band_gap_eV": 2.5, "layer_gap_is_direct": false, "layer_least_direct_gap_eV": 2.76, "layer_valence_top_at": "Γ", "layer_conduction_bottom_at": "a point 0.8 of the way from Γ to M", "layer_band_gap_hse06_eV": 3.34, "layer_band_gap_with_spin_orbit_eV": 2.49, "layer_ionisation_energy_eV": 5.76, "layer_electron_affinity_eV": 3.27, "layer_magnetic_order": "none", "layer_thickness_between_outermost_nuclei_Å": 4.39, "layer_strain_when_freed_percent": 0.0, "layer_spacing_in_the_crystal_Å": 6.85, "shortest_contact_between_layers_Å": 3.81}, "structure": {"free_layer": {"layer_group_in_its_standard_setting": "p-3", "cell": {"a": 5.062, "b": 5.062, "gamma": 120.0}, "columns": ["element", "x", "y", "height_Å"], "atoms": [["Ti", 0.3333, 0.6667, -0.017], ["Ti", 0.6667, 0.3333, 0.017], ["Sn", 0.0, 0.0, -2.197], ["Sn", 0.0, 0.0, 2.197], ["O", 0.3552, 0.355, -1.067], ["O", 0.645, 0.0001, -1.067], ["O", 0.9999, 0.6449, -1.067], ["O", 0.0001, 0.3552, 1.067], ["O", 0.355, 0.9999, 1.067], ["O", 0.6448, 0.645, 1.067]], "relaxed_in": "r²SCAN+rVV10"}, "bulk_crystal": {"cell": {"a": 5.062, "c": 20.54}, "sites": [["Ti", "6c", 0, 0, 0.1701], ["Sn", "6c", 0, 0, 0.393], ["O", "18f", 0.0012, 0.3555, 0.5519]], "relaxed_in": "r²SCAN+rVV10", "starting_structure": "a calculated one from the Materials Project"}}, "ground_state": {"method": "r²SCAN+rVV10", "program": "dft", "energy_above_hull_meV_per_atom": 27, "magnetic_order": "none"}, "notes_on_the_results": {"notes": ["Where the edges lie is less sure than the gap, since other valleys may come close.", "In HSE06, by the DFT code, at the same positions and without spin–orbit coupling, the layer's gap is 3.34 eV, indirect by 0.34 eV. The crystal's gap in HSE06 is 1.89 eV.", "In the DFT code's r²SCAN+rVV10, the layer's gap is 2.49 eV with spin–orbit coupling and 2.50 eV without.", "The shortest contact between the crystal's layers is Sn–Sn, which may be partly a chemical bond, unlike those in the van der Waals crystals of our tests."]}, "run_times": {"this_property": ["r²SCAN+rVV10 single point, 7 runs (10 atoms): from 9 s (32 k-points, cell with vacuum) to 29 s (100 k-points) on 4 vCPUs, summing to 2.0 min.", "r²SCAN+rVV10 relaxation in a fixed cell, 2 runs (10 atoms, 25 k-points, cell with vacuum): 27 s (4 steps) and 44 s (6 steps) on 4 vCPUs (AMD EPYC).", "r²SCAN+rVV10 single point with band energies, 4 runs (10 atoms, 25 k-points, cell with vacuum): from 6 s to 23 s (both of those: bands at 36 k-points) on 16 vCPUs (AMD EPYC), summing to 52 s.", "r²SCAN+rVV10 single point with band energies, 2 runs (10 atoms, 25 k-points, bands at 30 k-points, cell with vacuum): 11 to 12 s each on 4 vCPUs (AMD EPYC).", "HSE06 single point with band energies, 2 runs (10 atoms): 2.0 min (108 k-points, bands at 2 k-points) and 3.4 min (36 k-points, bands at 3 k-points, cell with vacuum) on 16 vCPUs.", "r²SCAN+rVV10+SOC single point with band energies (10 atoms, 32 k-points, bands at 11 k-points, cell with vacuum): 45 s on 16 vCPUs (AMD EPYC).", "Together these used 2.1 vCPU-hours."]}}